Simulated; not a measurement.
{"formula": "C10H18Cl2O2", "space_group": "P2_1", "property": "relaxed structure and formation energy", "method": {"name": "r²SCAN+rVV10", "program": "dft", "known_error": "On molecular and organic crystals with hydrogen in our tests, none with a Hubbard U, it put 14 formation energies 0.1 eV per atom below their measured enthalpies, and made volumes 5% too small, on average. Its competing phases and elements may have used any of our builds. Put on one zero, their energies agreed within 0.13 meV per atom in nine of ten, but about one magnetic run in fifty ended in another state."}, "notes": ["The hull is built from a list of measured and predicted phases of these elements, in the same method. Most of those were relaxed by a learned potential and then loosely by DFT, which in a few left the potential's cell as it was.", "The formation energy leaves out zero-point energy, which matters with so much hydrogen.", "The cohesive energy is relative to free atoms, and not to free molecules.", "An organic compound can lie far above the hull and still keep, since its bonds change only over high barriers.", "The groups are judged by their atoms' distances, and leave out bonds to metals.", "A label such as C1 counts that element's sites, in the structure's order.", "The formation energy is relative to graphite, H₂ molecules, O₂ molecules and Cl₂ molecules.", "Our list of phases has no other structure of this formula, so none was compared.", "In a crystal of molecules, the gap in r²SCAN+rVV10 was typically 35 to 45% narrower than by G₀W₀ in our tests."], "structure": {"cell": {"a": 7.584, "b": 7.839, "c": 9.222, "beta": 93.8}, "sites": [["C", "2a", 0.0249, 0, 0.2263], ["C", "2a", 0.0819, 0.9115, 0.3678], ["C", "2a", 0.0983, 0.306, 0.3044], ["C", "2a", 0.1324, 0.1622, 0.1979], ["C", "2a", 0.1725, 0.5398, 0.7793], ["C", "2a", 0.1907, 0.4714, 0.2679], ["C", "2a", 0.3311, 0.1312, 0.1957], ["C", "2a", 0.3912, 0.4429, 0.2553], ["C", "2a", 0.424, 0.2947, 0.1543], ["C", "2a", 0.4782, 0.6073, 0.2109], ["H", "2a", 0.0036, 0.3015, 0.6178], ["H", "2a", -0.0077, 0.4241, 0.9787], ["H", "2a", 0.0968, 0.659, 0.1366], ["H", "2a", 0.0423, 0.8348, 0.6942], ["H", "2a", 0.0859, 0.2036, 0.0882], ["H", "2a", 0.072, 0.9961, 0.4609], ["H", "2a", 0.1451, 0.2674, 0.4141], ["H", "2a", 0.1739, 0.5654, 0.3538], ["H", "2a", 0.2183, 0.8677, 0.368], ["H", "2a", 0.2075, 0.6139, 0.6851], ["H", "2a", 0.2115, 0.6119, 0.8776], ["H", "2a", 0.2471, 0.4208, 0.7804], ["H", "2a", 0.3567, 0.031, 0.1175], ["H", "2a", 0.3732, 0.3354, 0.0454], ["H", "2a", 0.3857, 0.0891, 0.3026], ["H", "2a", 0.4216, 0.6469, 0.1044], ["H", "2a", 0.4615, 0.7081, 0.2902], ["H", "2a", 0.434, 0.7757, 0.8491], ["O", "2a", 0.0581, 0.878, 0.1134], ["O", "2a", 0.1143, 0.5346, 0.133], ["Cl", "2a", 0.2884, 0.0839, 0.805], ["Cl", "2a", 0.4829, 0.3922, 0.4392]], "relaxed_in": "r²SCAN+rVV10", "before_relaxation": {"source": "a measured one from the Crystallography Open Database", "space_group": "P2_1", "cell": {"a": 7.949, "b": 7.832, "c": 9.632, "beta": 98.27}, "sites": [["C", "2a", 0.0098, 0, 0.2316], ["C", "2a", 0.0721, 0.9149, 0.371], ["C", "2a", 0.0958, 0.3061, 0.3047], ["C", "2a", 0.1152, 0.1593, 0.2037], ["C", "2a", 0.1775, 0.5442, 0.7799], ["C", "2a", 0.1862, 0.4668, 0.2671], ["C", "2a", 0.3027, 0.1226, 0.2013], ["C", "2a", 0.3766, 0.4324, 0.2563], ["C", "2a", 0.3938, 0.2809, 0.1617], ["C", "2a", 0.4588, 0.5954, 0.2133], ["H", "2a", 0.0014, 0.3211, 0.615], ["H", "2a", 0.0182, 0.3881, 0.9736], ["H", "2a", 0.0175, 0.583, 0.1476], ["H", "2a", 0.024, 0.8307, 0.6968], ["H", "2a", 0.0691, 0.2002, 0.1097], ["H", "2a", 0.0713, 0.9962, 0.4455], ["H", "2a", 0.1418, 0.2714, 0.3993], ["H", "2a", 0.1784, 0.5538, 0.339], ["H", "2a", 0.1857, 0.8735, 0.3707], ["H", "2a", 0.1965, 0.6125, 0.7008], ["H", "2a", 0.2116, 0.6072, 0.8649], ["H", "2a", 0.243, 0.4411, 0.7814], ["H", "2a", 0.3141, 0.0325, 0.1342], ["H", "2a", 0.3491, 0.3119, 0.066], ["H", "2a", 0.3544, 0.0835, 0.2932], ["H", "2a", 0.3993, 0.6335, 0.1237], ["H", "2a", 0.4475, 0.6837, 0.282], ["H", "2a", 0.4865, 0.7546, 0.8355], ["O", "2a", 0.0325, 0.8733, 0.126], ["O", "2a", 0.107, 0.5289, 0.1356], ["Cl", "2a", 0.321, 0.0675, 0.8008], ["Cl", "2a", 0.477, 0.3809, 0.4336]]}}, "values": {"formation_energy_eV_per_atom": -0.313, "energy_above_hull_meV_per_atom": 111, "cohesive_energy_eV_per_atom": 4.3, "band_gap_eV": 5.21, "gap_is_direct": false, "least_direct_gap_eV": 5.27, "density_g_per_cm3": 1.46, "volume_Å3_per_atom": 8.55, "magnetic_order": "none", "covalent_groups_of_non_metals_per_formula_unit": {"C10H18Cl2O2": 1}, "dimensions_of_bonding": 0, "is_polar": true, "nearest_neighbours_Å": {"H–O": 0.98, "C–H": 1.09, "C–O": 1.43, "C–C": 1.52, "C–Cl": 1.8}, "neighbours": {"C1": "1 O at 1.45 Å and 3 C (1 at 1.52, 1 at 1.53 and 1 at 1.54 Å)", "C2 and C5": "3 H at 1.09 Å and 1 C at 1.52 to 1.53 Å", "C3, C7 and C9": "2 H at 1.09 to 1.10 Å (108° apart) and 2 C at 1.52 to 1.53 Å (C–C–C 110 to 113°)", "C4": "1 H at 1.10 Å and 3 C (2 at 1.53 and 1 at 1.54 Å)", "C6": "1 H at 1.10 Å, 1 O at 1.43 Å and 2 C at 1.52 and 1.55 Å", "C8": "3 C (2 at 1.52 and 1 at 1.55 Å) and 1 Cl at 1.83 Å", "C10": "2 H at 1.09 Å (110° apart), 1 C at 1.52 Å and 1 Cl at 1.80 Å (C–C–Cl 113°)", "H1, H4, H5, H6, H7, H8, H9, H10, H11, H12, H13, H14, H15, H16, H17 and H18": "1 C at 1.09 to 1.10 Å", "H2 and H3": "1 O at 0.98 to 0.99 Å, facing 1 O at 1.75 to 1.86 Å (O–H···O 170 to 171°)", "O1 and O2": "1 H at 0.98 to 0.99 Å and 1 C at 1.43 to 1.45 Å", "Cl1 and Cl2": "1 C at 1.80 to 1.83 Å"}, "lowest_mixture_of_other_formulas": [{"formula": "CH4", "space_group": "I-43m", "share_of_atoms": 0.469, "formation_energy_eV_per_atom": -0.258, "structure_is_from": "the Materials Project"}, {"formula": "(H3O)Cl", "space_group": "R3m", "share_of_atoms": 0.312, "formation_energy_eV_per_atom": -0.969, "structure_is_from": "the Materials Project"}, {"formula": "C", "share_of_atoms": 0.219}], "energy_above_that_mixture_meV_per_atom": 111}, "measured": ["Measured at an unlisted temperature: a = 7.949 Å, b = 7.832 Å, c = 9.632 Å and β = 98.27° (Zukerman-Schpector et al., Zeitschrift für Kristallographie - New Crystal Structures 221, 537, 2006; COD 8102077). The relaxed volume is 7.8% smaller. In the measured cell, the relaxed fractional coordinates put every atom but H within 0.28 Å of its measured place, and every H within 0.86 Å. A measured place of H is often rough, above all where it was found with X-rays, which hardly see H and put it too near the atom that it is bonded to."], "notes_on_the_results": {"notes": ["DFT reaches this structure both by itself and after a learned potential has taken the relaxation's first steps. No distortion of lower symmetry was looked for, except any that an order of spins or orbitals brings, so the crystal may be unstable against one.", "Its volume ends 8% smaller than in the measured structure from which it began. The calculation leaves out thermal and zero-point expansion.", "The strongest bonds, judged by their lengths, form separate C₁₀H₁₈O₂Cl₂ groups, and the shortest contact between those is H–O at 1.75 Å. Between atoms other than H it is O–O at 2.73 Å.", "No moments survive from a start with parallel spins.", "The band gap is indirect, from Γ to the zone-boundary point k = (0.5, 0, −0.5). The least direct gap lies at the zone-boundary point k = (0.5, 0, −0.5). Here k is in the reciprocal axes of the conventional cell."]}, "run_times": {"relaxation_and_ground_state": ["The learned potential PET-MAD, first guess at the structure, which DFT may not use (64 atoms): 58 s on 4 vCPUs (AMD EPYC).", "r²SCAN+rVV10 single point, 2 runs (64 atoms, spin-polarised): 15 s (18 k-points) and 48 s (3×3×3 k-mesh) on 16 vCPUs.", "r²SCAN+rVV10 relaxation, 5 runs (64 atoms): from 10 s (3×3×3 k-mesh, 2 steps) to 55 s (18 k-points, 11 steps) on 16 vCPUs, summing to 2.1 min.", "r²SCAN+rVV10 single point with band energies, 3 runs (64 atoms, 3×3×3 k-mesh): from 13 s (bands at 28 k-points) to 38 s (bands at 17 k-points) on 16 vCPUs, summing to 77 s.", "Together these used 75 vCPU-minutes."]}}